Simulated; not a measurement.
{"property": "cleavage", "host": "RuAl", "host_structure": "B2", "plane": "(2 1 1)", "series": ["The cleavage of B2 RuAl", "The cleavage of B2 crystals on (2 1 1)"], "definition": "The work of separation is the energy to part the crystal at a cut, per unit area, and so is the sum of the two new faces' energies. The rigid one moves the two sides apart with no atom relaxed, and the traction is its slope with the opening. The cut is the one with the lowest relaxed work that was found in the plane's own cell, and the lowest work also counts any wider cell that was searched. Griffith's toughness is the stress intensity at which a sharp mode-I crack on this plane releases the lowest work, by anisotropic elasticity in plane strain. It is given as a range over the directions of the crack's front. It leaves out lattice trapping and plastic flow, so a ductile metal's real toughness is far higher. The z axis is the plane's normal, so a slab's upper face is (2 1 1).", "method": "r²SCAN in VASP 6.6.1 (a patched build), on 26 atoms that are 15.8 Å thick, in a cell of 4.22 × 5.16 Å, with about 12.5 Å of vacuum once they're apart. The learned potential PET-MAD ranked 2 cuts of the plane's own cell, and searched the lowest for other forms, in 90 relaxations from shakes and bursts of heat. It searched 3 doubled cells likewise, for reconstructions and stepped cuts, in 972 more. r²SCAN then relaxed the starts that are listed, and every value and structure here is DFT's. No atom was added or removed, and a reconstruction of a longer period would be missed. Proposed forms in which a layer peels off were left out, since in a metastable crystal they begin another phase. So were clean faces on which the search's heat or hard shakes had put an atom on another element's site, or sunk one metal below another, which takes diffusion. The slab's middle, with 6 of its atoms, was held as in the crystal. The rest was relaxed on 36 k-points, and the energy is on 98 k-points, with Methfessel–Paxton smearing of 0.2 eV and, where its faces differ, a dipole correction. A relaxation had that only if the slab has a gap and its two vacuum levels differ by over 1 eV. The closed cell has the same points in the plane, and its cut was opened by lengthening its third vector, with fewer points along that as it opens, which can move the curve's tail by up to 3% of the work. All values are from plane waves to 600 eV and the PAW datasets Ru_sv_GW and Al. Stresses were corrected for the basis's Pulay stress. Moments, parallel on each face, were tried on any d elements among the atoms that lose bonds. A magnetic state is given if it's over 4 meV lower, so where moments are just setting in, a traction can be too high by a few per cent of the peak. PBEsol, RPBE and r²SCAN+rVV10 repeated the key energies, and the traction at r²SCAN's peak, as single points on its structures, strained to their own lattices, but for r²SCAN+rVV10, which is on r²SCAN's. The other functionals had the starting moments of r²SCAN's magnetic states, and tried no others. Bader's charges are from critic2. Neighbours are listed out to 3.15 Å, or to 1.22 times the nearest one's distance if that is more, and gaps are those on the k-mesh. There is no spin–orbit coupling, zero-point motion or temperature.", "known_errors": "The main method missed its check against published measurements, most of them taken from abstracts or at second hand: Griffith's toughness was off by 64% (1.3 MPa√m) at the median of 12 measured planes of metallic crystals, and too low in 9, as plastic flow adds to the real one, and the order was right in 60% of the pairs whose measurements differ by over 30%. The plane of lowest toughness was one that is seen to cleave most readily in 36 of 47 crystals. In a sample of planes, a finer k-mesh or a thicker slab moved the work by under 1%, but by 3% where a face reconstructs deeply. Single points in a second code, our DFT code, on the same structures gave most works within 2%, and all within about 4%. With dispersion a slab still attracts its images: twice the vacuum raised such functionals' works by up to 0.013 J/m², which is 3% of a layered crystal's. A harder search of the wider cells was then added wherever a wider form competes, except in metallic elements, but such a plane may have a still lower one. The traction is that of the cut of the lowest rigid work, and on the learned potential another cut's peak is over 10% lower in 4% of planes.", "doubts": ["Some of these results are doubtful; see the notes after them."], "rigid_work_of_separation_J_per_m2": {"r2SCAN": 5.69, "PBEsol": 5.88, "RPBE": 4.83, "r2SCAN+rVV10": 6.27}, "relaxed_work_of_separation_J_per_m2": {"r2SCAN": 5.49, "PBEsol": 5.72, "RPBE": 4.7, "r2SCAN+rVV10": 6.07}, "agreement_on_the_lowest_work": "The methods span 1.37 J/m², or 25% of their mean size.", "peak_traction_GPa": {"r2SCAN": 35.2, "PBEsol": 34.9, "RPBE": 29.9, "r2SCAN+rVV10": 36.5}, "agreement_on_the_traction": "The methods span 6.6 GPa, or 19% of their mean size.", "opening_at_the_peak_r2SCAN_ang": 0.6, "Griffith_toughness_r2SCAN_MPa_sqrt_m": [1.32, 1.34], "stiffness_along_the_normal_r2SCAN_GPa": 386, "cut": {"bonds_broken_in_the_cell": "8 Ru–Al of 2.58 Å, 4 Ru–Ru of 2.98 Å, 4 Al–Al of 2.98 Å", "outermost_atoms": "1 Ru + 1 Al on both faces", "gap_between_its_atomic_planes_ang": 1.22, "bonds_broken_per_nm2": 73.5, "rigid_work_per_broken_bond_r2SCAN_eV": 0.48}, "perfect_crystal_r2SCAN": {"space_group": "Pm-3m (221)", "conventional_cell_to_which_the_indices_refer": {"a_ang": 2.981}, "atoms": [{"element": "Ru", "neighbours_ang": "8 Al at 2.582, 6 Ru at 2.981", "bader_charge_e": -2.05}, {"element": "Al", "neighbours_ang": "8 Ru at 2.582, 6 Al at 2.981", "bader_charge_e": 2.05}]}, "rigid_opening_r2SCAN": {"columns": ["opening_ang", "energy_J_per_m2", "traction_GPa", "largest_moment_muB"], "rows": ["0 | 0.0 | 0.14 | –", "0.15 | 0.152 | 18.6 | –", "0.3 | 0.517 | 29.1 | –", "0.45 | 0.994 | 34.0 | –", "0.6 | 1.515 | 35.2 | –", "0.8 | 2.206 | 33.5 | –", "1.05 | 2.991 | 28.8 | –", "1.4 | 3.865 | 21.3 | –", "1.9 | 4.701 | 12.8 | –", "2.6 | 5.306 | 5.49 | –", "3.6 | 5.6 | 1.46 | 0.45", "apart | 5.694 | – | 0.48"]}, "starts_on_the_coarser_mesh_r2SCAN": [{"start": "the rigid cut", "work_J_per_m2": 5.53}, {"start": "the rigid cut", "cut": {"bonds_broken_in_the_cell": "10 Ru–Al of 2.58 Å, 4 Ru–Ru of 2.98 Å, 4 Al–Al of 2.98 Å", "outermost_atoms": "1 Al on the upper face and 1 Ru on the lower", "shape": "it shares one atomic plane's atoms between the sides"}, "work_J_per_m2": 5.99}, {"start": "a trial of moments", "work_J_per_m2": 5.49, "ended": "as the one given"}, {"start": "a shake of the best", "work_J_per_m2": 5.49}], "relaxed_slab_r2SCAN": {"work_function_eV": 4.59, "moment_muB_per_cell": 2.64, "outermost_atoms_of_either_face": [{"element": "Al", "depth_ang": 0.0, "moved_outwards_ang": -0.09, "moved_sideways_ang": 0.09, "neighbours_ang": "1 Ru at 2.478, 1 Ru at 2.558, 2 Ru at 2.576, 1 Ru at 2.605, 2 Al at 2.849, 1 Al at 3.012", "bader_charge_e": 1.51, "moment_muB": -0.01}, {"element": "Ru", "depth_ang": 0.03, "moved_outwards_ang": -0.12, "moved_sideways_ang": 0.07, "neighbours_ang": "1 Al at 2.503, 1 Al at 2.558, 3 Al at 2.606, 2 Ru at 2.784, 1 Ru at 2.946", "bader_charge_e": -1.49, "moment_muB": 0.78}, {"element": "Ru", "depth_ang": 1.02, "moved_outwards_ang": 0.11, "moved_sideways_ang": 0.13, "neighbours_ang": "3 Al at 2.573, 1 Al at 2.605, 2 Al at 2.630, 1 Al at 2.684, 2 Ru at 2.784, 1 Ru at 3.024, 2 Ru at 3.099", "bader_charge_e": -1.74, "moment_muB": 0.34}, {"element": "Al", "depth_ang": 1.16, "moved_outwards_ang": -0.04, "moved_sideways_ang": 0.11, "neighbours_ang": "2 Ru at 2.544, 1 Ru at 2.566, 1 Ru at 2.586, 3 Ru at 2.606, 2 Al at 2.849, 1 Al at 2.884, 2 Al at 3.053", "bader_charge_e": 1.91, "moment_muB": -0.01}, {"element": "Ru", "depth_ang": 2.36, "moved_outwards_ang": -0.02, "moved_sideways_ang": 0.02, "neighbours_ang": "1 Al at 2.478, 2 Al at 2.544, 3 Al at 2.566, 1 Al at 2.576, 1 Al at 2.595, 1 Ru at 2.946, 1 Ru at 2.961, 2 Ru at 2.974, 2 Ru at 3.099", "bader_charge_e": -2.22, "moment_muB": 0.09}], "structure": {"cell_ang": [[4.216, 0.0, 0.0], [0.0, 5.163, 0.0], [0.0, 0.0, 27.1]], "atoms_ang": ["Ru 2.108 -1.789 6.371", "Al -2.108 0.770 6.340", "Ru 4.216 -3.317 7.356", "Al 0.000 -0.755 7.503", "Ru 6.324 -5.148 8.701", "Al 2.108 -2.580 8.745", "Ru 8.431 -6.862 9.911", "Al 4.216 -4.266 9.867", "Ru 10.539 -8.612 11.126", "Al 6.324 -6.023 11.124", "Ru 12.647 -10.326 12.335", "Al 8.431 -7.745 12.335", "Ru 14.755 -12.047 13.552", "Al 10.539 -9.466 13.552", "Ru 16.863 -13.768 14.769", "Al 12.647 -11.187 14.769", "Ru 18.971 -15.483 15.978", "Al 14.755 -12.909 15.979", "Ru 21.079 -17.233 17.193", "Al 16.863 -14.666 17.237", "Ru 23.186 -18.947 18.403", "Al 18.971 -16.352 18.358", "Ru 25.294 -20.778 19.748", "Al 21.079 -18.177 19.600", "Ru 27.402 -22.306 20.733", "Al 23.186 -19.701 20.763"]}}, "notes_on_the_results": {"doubts": ["From either of two starts, a single point for PBEsol's value kept under half the moments of the state that it repeats, so it may be another magnetic state's.", "From either of two starts, a single point for RPBE's value kept under half the moments of the state that it repeats, so it may be another magnetic state's.", "r²SCAN gave the host's atoms at the faces moments of up to 0.78 μB, though the crystal isn't a magnet. It tends to overstate metals' magnetism."]}, "run_times": ["r²SCAN relaxation of the crystal, in VASP (2 atoms): 242 s on 16 vCPUs (AMD EPYC).", "a search of cuts and their faces on the learned potential PET-MAD, 2 runs (26 atoms): 151 to 249 s each on 16 vCPUs (AMD EPYC, Intel Xeon).", "r²SCAN relaxation of a slab, in VASP, 3 runs (26 atoms): 1,757 to 4,684 s each on 32 vCPUs (AMD EPYC).", "r²SCAN relaxation of a slab, from a shake, in VASP (26 atoms): 3,008 s on 32 vCPUs (AMD EPYC).", "r²SCAN single point of a slab, in VASP, 4 runs (26 atoms): 360 to 2,337 s each on 32 vCPUs (AMD EPYC, Intel Xeon).", "r²SCAN single point of the closed cell, in VASP (26 atoms): 856 s on 32 vCPUs (AMD EPYC).", "r²SCAN single point of a partly opened cut, in VASP, 10 runs (26 atoms): 933 to 7,639 s each on 32 vCPUs (AMD EPYC, Intel Xeon).", "PBEsol relaxation of the crystal, in VASP (2 atoms): 28 s on 16 vCPUs (AMD EPYC).", "PBEsol single point of the closed cell, in VASP (26 atoms): 470 s on 32 vCPUs (AMD EPYC).", "PBEsol single point of a slab, in VASP, 4 runs (26 atoms): 806 to 1,751 s each on 32 vCPUs (AMD EPYC, Intel Xeon).", "PBEsol single point of a partly opened cut, in VASP (26 atoms): 741 s on 32 vCPUs (AMD EPYC).", "RPBE relaxation of the crystal, in VASP (2 atoms): 31 s on 16 vCPUs (AMD EPYC).", "RPBE single point of the closed cell, in VASP (26 atoms): 498 s on 32 vCPUs (Intel Xeon).", "RPBE single point of a slab, in VASP, 4 runs (26 atoms): 945 to 1,831 s each on 32 vCPUs (AMD EPYC).", "RPBE single point of a partly opened cut, in VASP (26 atoms): 1,042 s on 32 vCPUs (AMD EPYC).", "r²SCAN+rVV10 single point of the closed cell, in VASP (26 atoms): 1,012 s on 32 vCPUs (Intel Xeon).", "r²SCAN+rVV10 single point of a slab, in VASP, 2 runs (26 atoms): 1,805 to 2,011 s each on 32 vCPUs (AMD EPYC).", "r²SCAN+rVV10 single point of a partly opened cut, in VASP (26 atoms): 1,296 s on 32 vCPUs (Intel Xeon).", "a search of faces in a wider cell on the learned potential PET-MAD, 7 runs (52 atoms): 376 to 1,514 s each on 16 vCPUs (AMD EPYC).", "r²SCAN phonons and stiffness of the unstrained crystal, in VASP (32 atoms): 1,253 s on 32 vCPUs (AMD EPYC)."]}